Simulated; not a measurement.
{"formula": "Ba2BiVO6", "space_group": "Cmc2_1", "property": "band gap", "method": {"name": "HSE06, without phonons or spin–orbit coupling, but for the values that name the coupling", "program": "dft", "known_error": "In our tests on 35 oxides of early transition metals to which it gave over 4 eV, HSE06's gap was always wider than the measured one, mostly an edge of absorption, by 1.0 eV on average."}, "notes": ["HSE06's band edges were sought on its k-mesh, at points where the ground state's bands lie at or near their edges, and where its own levels pointed to a narrower gap. So a place that symmetry doesn't fix is usually taken from those bands, and is only rough.", "The change that spin–orbit coupling makes to the gap is from HSE06 made self-consistent with it.", "Coordinates of k are in the reciprocal axes of the conventional cell."], "structure": {"cell": {"a": 10.047, "b": 12.803, "c": 5.86}, "sites": [["Ba", "8b", 0.1977, 0.1117, 0], ["Bi", "4a", 0, 0.4232, 0.0227], ["V", "4a", 0, 0.1873, 0.4527], ["O", "4a", 0, 0.0619, 0.3465], ["O", "4a", 0, 0.191, 0.7442], ["O", "8b", 0.1338, 0.4944, 0.762], ["O", "8b", 0.139, 0.2454, 0.3405]], "relaxed_in": "r²SCAN", "starting_structure": "a calculated one from the Open Quantum Materials Database"}, "values": {"band_gap_eV": 4.03, "gap_type": "direct", "valence_top_at": "near k = (0.67, 0, 0)", "conduction_bottom_at": "near k = (0.67, 0, 0)", "least_direct_gap_eV": 4.03, "band_gap_with_spin_orbit_eV": 3.75, "least_direct_gap_with_spin_orbit_eV": 3.75}, "ground_state": {"method": "r²SCAN", "program": "dft", "energy_above_hull_meV_per_atom": 44, "band_gap_eV": 3.28, "band_gap_with_spin_orbit_eV": 3.04, "magnetic_order": "none"}, "notes_on_the_results": {"notes": ["The valence bands are as high at the zone-boundary point k = (0, 1, 0), to within 0.01 eV."]}, "run_times": {"this_property": ["HSE06 single point with band energies, 2 runs (20 atoms): 72 s (16 k-points, bands at 1 k-point) and 82 s (12 k-points, bands at 3 k-points) on 16 vCPUs (Intel Xeon).", "HSE06+SOC single point with band energies (20 atoms, 12 k-points, bands at 3 k-points): 7.2 min on 32 vCPUs (AMD EPYC).", "Together these used 4.5 vCPU-hours."]}}